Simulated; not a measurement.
{"formula": "Co4AlSe8", "space_group": "F-43m", "property": "optical response and colour of a metal", "method": {"name": "r²SCAN", "program": "dft", "known_error": "In our tests on 21 metals, its reflectance near 633 nm missed the measured one by 4 percentage points in the median, but by 19 to 28 in copper, TiN and AuAl₂, and in an earlier test by 38 in VN."}, "notes": ["The spectrum is that of independent particles, without local fields or spin–orbit coupling. The free electrons' damping isn't calculated, but taken as 0.1 eV. The transitions between bands are smeared by 0.1 eV, and their lifetimes, which would smooth peaks and dips, are left out.", "A reflectance is a flat surface's at normal incidence, and the colour is that of its mirror reflection in daylight. They and ε are means over polarisations. The film is free-standing and has that mean ε, and the sunlight is AM1.5G. The sphere is far smaller than the wavelength, and a value for a range is a mean over photon energy. The dip is the lowest clear local minimum from 390 to 750 nm, and its place is only rough.", "The lowest plasmon is taken as the first energy at which ε₁ rises through zero with an ε₂ under 2, or under 5 if that zero is sharp. The strongest peak of energy loss can lie far higher. Over 8 eV ε₁ often grazes zero, so the plasmon can be many eV wide, and another zero could have counted. Its energy hasn't been tested against measurement."], "values": {"unscreened_plasma_energy_of_free_electrons_eV": 1.29, "lowest_plasmon_eV": 20.42, "interband_onset_eV": null, "reflectance_percent": {"450 nm": 32, "550 nm": 40, "633 nm": 42, "650 nm": 41}, "permittivity_at_633_nm": {"ε1": 7.0, "ε2": 14}, "dip_in_reflectance": {"wavelength_nm": 440, "reflectance_percent": 32}, "interband_ε2": {"0.5 eV": 30, "0.75 eV": 6.5, "1 eV": 8.8, "1.25 eV": 15, "1.5 eV": 16, "2 eV": 14, "3 eV": 8.2, "5 eV": 7.0}, "colour_CIELAB": {"L*": 70, "a*": 0, "b*": 7, "C*": 7}, "sunlight_absorbed_by_an_opaque_piece_percent": 59, "daylight_through_a_10_nm_film_percent": 36, "absorption_of_a_small_sphere_in_water_um2_per_um3": {"400 to 700 nm": 16, "700 to 1350 nm": 4.7}, "mean_interband_ε2_from_800_to_2500_nm": 13}, "structure": {"cell": {"a": 10.051}, "sites": [["Co", "16e", 0.3792, 0.3792, 0.3792], ["Al", "4a", 0, 0, 0], ["Se", "16e", 0.1376, 0.1376, 0.1376], ["Se", "16e", 0.6115, 0.6115, 0.6115]], "relaxed_in": "r²SCAN", "starting_structure": "a guess, made by putting other elements into a known structure and scaling its cell"}, "ground_state": {"method": "r²SCAN", "program": "dft", "energy_above_hull_meV_per_atom": 43, "magnetic_order": "none"}, "notes_on_the_results": {"notes": ["The mean ε₁ first rises through zero at 0.23 eV, but with an ε₂ of 30 that is too damped to count as a plasmon. The lowest zero that is sharp, or has little loss, is the plasmon at 20.42 eV.", "Up to 8 eV, the mean ε₂ of the transitions between bands has local peaks of 28 at 0.4 eV, 16 at 1.4 eV, 10 at 3.4 eV and 8.1 at 5.3 eV. It is already over 1 at 0.3 eV, the lowest energy that is looked at, so no onset is given. A clear window, in which it stays under 1 just above the plasmon, is looked for only where the plasmon lies under 5 eV.", "Between 0.5 and 5 eV, a small sphere of it in water absorbs with its most prominent peak at 3.80 eV, where its cross-section for each volume is 42 μm² per μm³ and ε is 1.1 + 6.4i. The sphere's plasmon needs ε₁ near −3.5 and a small ε₂.", "The remaining notes are on the crystal's structure and ground state.", "The ground state's Fermi level lies less than 0.1 eV below a gap of about 0.7 eV, with 1 hole between them for every 13 atoms."]}, "run_times": {"this_property": ["r²SCAN single point with independent-particle optics (13 atoms, 6×6×6 k-mesh, 194 bands, k·p interpolation between the k-points): 97 s on 4 vCPUs (Intel Xeon)."]}}